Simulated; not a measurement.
{"formula": "Mn3SnO8", "space_group": "P6_3mc", "property": "dielectric response", "method": {"name": "r²SCAN+U (U = 1.7 eV on Mn) finite displacements for the vibrations and the Born charges, by forces and Berry phases, and HSE06 perturbation theory for the electronic permittivity, at 0 K, in its magnetic order", "program": "dft", "known_error": "In our tests of this method on magnetic insulators in which HSE06 gave a value, most of them with a U, the electronic permittivity was typically 5% from the measured one (12 crystals, whose mean errors reached 10%), and the static one typically 7% (15, many measured at room temperature, whose mean errors reached 21%)."}, "notes": ["Perturbation theory here doesn't take r²SCAN with spin, so the electronic permittivity is HSE06's, on the same structure.", "The indices and the reflectance, at normal incidence, hold well below the gap and above the vibrations, and the polarisability is by Clausius and Mossotti's relation. A single permittivity is a mean over directions, and the single index and the reflectance follow from the mean electronic permittivity. The principal indices are listed lowest first, and the birefringence is their spread.", "Tensors have x along a and y in the plane of a and b, and a Born tensor is that of the atom at its site's listed position, with a row for each direction of the field. An element's sites are numbered in the structure's order.", "The listed frequencies are harmonic, at Γ and transverse, with each degenerate set given once. Stability away from Γ wasn't calculated.", "The static permittivity is for a cell that keeps its shape, so it leaves out any part from a piezoelectric strain.", "The values leave out spin–orbit coupling.", "The remaining notes are on the crystal's structure and ground state.", "In our tests on oxides, the gap in r²SCAN with a U missed measured ones by 0.5 eV on average, and was about as often too wide as too narrow.", "r²SCAN+U can choose the wrong magnetic order, or give one to a crystal that really has none."], "values": {"static_permittivity": 12.9, "electronic_permittivity": 5.63, "ionic_permittivity": 7.32, "refractive_index": 2.37, "principal_refractive_indices": [2.072, 2.509, 2.509], "birefringence": 0.437, "reflectance_below_the_gap": 0.166, "electronic_polarisability_Å3_per_formula_unit": 19.1, "static_permittivity_tensor": [[15.1, 0, 0], [0, 15.1, 0], [0, 0, 8.63]], "electronic_permittivity_tensor": [[6.29, 0, 0], [0, 6.29, 0], [0, 0, 4.29]], "born_charges_e": [{"site": "Mn", "mean": 4.06, "tensor": [[5.79, -1.14, 0.99], [-1.14, 4.47, -0.57], [0.85, -0.49, 1.92]]}, {"site": "Sn", "mean": 4.43, "tensor": [[3.5, 0, 0], [0, 3.5, 0], [0, 0, 6.28]]}, {"site": "O1", "mean": -2.21, "tensor": [[-2.98, 0, 0], [0, -2.98, 0], [0, 0, -0.66]]}, {"site": "O2", "mean": -2.06, "tensor": [[-2.75, 0, 0], [0, -2.75, 0], [0, 0, -0.67]]}, {"site": "O3", "mean": -2.33, "tensor": [[-2.23, -0.59, 0.85], [-0.59, -2.91, -0.49], [0.87, -0.5, -1.84]]}, {"site": "O4", "mean": -1.79, "tensor": [[-1.34, -0.83, -0.01], [-0.83, -2.29, 0], [-0.09, 0.05, -1.73]]}], "infrared_active_frequencies_cm-1": [196, 251, 252, 299, 373, 374, 428, 469, 483, 493, 517, 520, 534, 573, 597, 607, 632, 670, 731], "permittivity_that_each_adds": [0.02, 0.92, 0.11, 0.05, 0.03, 0.54, 1.32, 3.42, 0.0, 0.04, 0.03, 0.09, 0.07, 0.23, 0.11, 0.09, 0.02, 0.11, 0.12], "other_optical_frequencies_cm-1": [96, 158, 179, 197, 202, 238, 241, 306, 375, 375, 428, 444, 447, 461, 469, 473, 487, 495, 510, 519, 544, 588, 596, 623, 648, 682, 779], "highest_polar_longitudinal_frequency_cm-1": 782}, "structure": {"cell": {"a": 5.716, "c": 9.307}, "sites": [["Mn", "6c", 0.1676, 0.8324, 0], ["Sn", "2b", "1/3", "2/3", 0.2787], ["O", "2a", 0, 0, 0.1002], ["O", "2b", "1/3", "2/3", 0.8954], ["O", "6c", 0.1589, 0.8411, 0.3914], ["O", "6c", 0.483, 0.517, 0.1156]], "relaxed_in": "r²SCAN+U (U = 1.7 eV on Mn)", "starting_structure": "a calculated one from the Alexandria database"}, "ground_state": {"method": "r²SCAN+U", "program": "dft", "energy_above_hull_meV_per_atom": 65, "magnetic_order": "ferromagnetic"}, "notes_on_the_results": {"notes": ["Of the 7.32 that the ions add to the mean permittivity, 3.42 comes from the vibration at 469 cm⁻¹ (kinetic energy 79% O and 21% Mn), 1.32 from that at 428 cm⁻¹ (81% O and 16% Mn) and 0.92 from that at 251 cm⁻¹ (65% Sn, 23% O and 13% Mn). The polar vibrations' mean frequency, weighted by what each adds and taken over inverse squares, is 397 cm⁻¹.", "The lowest optical vibration's kinetic energy is 45% Mn, 28% Sn and 27% O, and the highest one's 89% O.", "For comparison, the crystal was relaxed again and calculated wholly in PBEsol, with a U of 3.9 eV on Mn. Its volume there is 0.7% larger. Its gap on the k-mesh is then 1.58 eV. That gives a mean electronic permittivity of 6.73 and a static one of 13.3, with the lowest vibration at 92 cm⁻¹. That relaxation, and any run in PBEsol with phonons or Berry phases, count in this record's times, but not in its values."]}, "run_times": {"this_property": ["r²SCAN+U finite-difference Γ-point phonons with their ground state (24 atoms, 75 k-points, spin-polarised): 11 min on 16 vCPUs (Intel Xeon).", "r²SCAN+U single point with Berry-phase polarisation (24 atoms, 100 k-points, spin-polarised): 38 s on 4 vCPUs (AMD EPYC).", "r²SCAN+U single point with Berry-phase polarisation, 18 runs (24 atoms, 100 k-points, spin-polarised): 23 to 45 s each on 16 vCPUs (AMD EPYC), summing to 8.6 min.", "HSE06 single point (24 atoms, 18 k-points, spin-polarised): 34 s on 16 vCPUs (AMD EPYC).", "HSE06 DFPT permittivity and Born charges with their ground state (24 atoms, 18 k-points, further k-points of its own for the field's response, spin-polarised): 4.1 min on 32 vCPUs (AMD EPYC).", "PBEsol+U single point, 2 runs (24 atoms, spin-polarised): 21 s (48 k-points) and 53 s (196 k-points) on 4 vCPUs (AMD EPYC).", "PBEsol+U relaxation (24 atoms, 48 k-points, spin-polarised, 6 steps): 14 s on 16 vCPUs (AMD EPYC).", "PBEsol+U single point with band energies, 2 runs (24 atoms, 196 k-points, spin-polarised): 25 s (bands at 28 k-points) and 36 s (bands at 49 k-points) on 16 vCPUs (AMD EPYC).", "PBEsol+U DFPT Γ-point phonons, permittivity and Born charges with their ground state (24 atoms, 75 k-points, further k-points of its own for the field's response, spin-polarised): 5.3 min on 16 vCPUs (Intel Xeon).", "Together these used 9.3 vCPU-hours."]}}